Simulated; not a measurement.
{"material": "amorphous SiO₂/largely crystalline HfO₂ with an oxide layer of 75% Dy and 25% Gd", "family": "dipole layers between amorphous silica and largely crystalline hafnia", "design": {"dopant": "Gd", "codopant": "Dy", "share": 75}, "added_cations_1e14_per_cm2": {"Dy": 5.44, "Gd": 1.81}, "method": "Learned potentials made this structure. NEP89 quenched the two films, and PET-MAD relaxed them, and then, with every mass set to 25 u, melted the middle of the stack at 5000 K, held it at 3200 K for 4.5 ps, cooled it to 1400 K in 9 ps and then to 100 K, and relaxed it. r²SCAN in VASP at 420 eV (PAW, Γ point, dipole correction) then relaxed it for up to 12 steps, towards 0.12 eV/Å. Atoms tagged 0 stayed where the potentials put them, and those tagged 2 moved as one body. A threshold shift is the vacuum step of a blank, which is the same stack with a layer of HfO₂, less this stack's. The learned potential is poor for open 4f shells, so it melted Y in place of Dy, and only the DFT relaxation tells the two apart. There Dy is trivalent, with its 4f electrons held in the core, so their levels are left out of the gap. The learned potential is poor for open 4f shells, so it melted Y in place of Gd, and only the DFT relaxation tells the two apart. There Gd is trivalent, with its 4f electrons held in the core, so their levels are left out of the gap. Our DFT code has no PAW file of Eu, Gd or Yb with 4f in the core, so VASP calculated these cells. The undoped ones are our DFT code's.", "check_against_measurements": "This method missed its check: for six elements, differences between mean shifts were 0.32 V off, where 0.25 was allowed and predicting no change gives 0.44. That supports a large change's direction, and not its size. The other quantities are unchecked. Measured with Dy alone, in other stacks: about −0.25 V from a 1 nm cap, of which an unknown share reached the interface (Van Elshocht et al., Journal of Vacuum Science and Technology B 27, 209, 2009). Measured with Gd alone, in other stacks: about −0.35 V from a cap of unknown dose, though +0.11 V without the gate's silicon overlayer (Caraveo-Frescas et al., Applied Physics Letters, 2012).", "limits": "There is no silicon channel, gate metal or fixed charge, and the layer was put at the interface by hand. The potentials have no explicit long-range electrostatics. PET-MAD's energies favour large dipoles more than r²SCAN's do, so it probably exaggerates differences between layers. The slab's free faces can set its gap. The melt's height is fixed by an assumed volume for each oxide, which the added thickness mostly repeats.", "note": "This is one small glass. Its step scatters from glass to glass by 0.6 to 1.2 V, depending on the layer, so only the mean of many is a prediction. A state's shares are of its weight inside VASP's PAW spheres, and another division would give other shares.", "caution": "Some of these results are doubtful; see the notes after them.", "zero_of_the_shifts": "The blank only adds HfO₂ to HfO₂, which should shift nothing, yet its vacuum step lies 0.26 ± 0.05 V from that of the stack with no layer, for an unknown cause. So the zero of these shifts is unsure by about that much, and those from the blank were mostly more negative than the measured ones.", "threshold_shift_of_all_cells_V": {"mean": -0.451, "standard_error": 0.075, "cells": 128, "mean_from_the_stack_with_no_layer": -0.186}, "r2SCAN": {"vacuum_step_hafnia_less_silica_eV": -0.931, "slab_gap_eV": 4.155, "highest_filled_state_shares": {"Si": 0.0, "O": 0.92, "Hf": 0.07, "Dy": 0.01, "Gd": 0.0}, "lowest_empty_state_shares": {"Si": 0.01, "O": 0.21, "Hf": 0.25, "Dy": 0.45, "Gd": 0.09}, "threshold_shift_V": -0.317, "largest_force_left_eV_per_angstrom": 0.095, "dopants": {"Dy": {"effective_coordination_number": 5.05, "oxygen_bond_angstrom": 2.237, "share_of_its_oxygens_on_Si": 0.22, "share_of_its_oxygens_on_Hf": 0.74}, "Gd": {"effective_coordination_number": 4.51, "oxygen_bond_angstrom": 2.241, "share_of_its_oxygens_on_Si": 0.11, "share_of_its_oxygens_on_Hf": 0.78}}, "Si_O_Si_bridges": 43, "oxygens_on_one_Si": 10, "O_O_bonds": 0}, "structure_from_the_learned_potentials": {"cell_angstrom": [10.5, 10.5, 29.0], "elements": "Si O O O O O O Si O Si O O Si O Si Si O O O O O O O Si O Si Si Si O Si O O Si O Si O O O Si Si O O O O O O Si Si O O O O O O Si Si O O O O O Si Si O O O O Si O Si O Si Hf O O Hf O O Hf Hf Hf O O Hf O O Hf O O O O O O Hf Hf O O Hf O O O O O O O O Hf O O Hf O O Hf Hf O O Hf O O O O O O Hf O Hf O O O Hf O O O Hf Hf Hf Hf O O O O O Hf Hf O O Dy O O O Dy Dy O O Gd O O Gd Dy O O O Dy Dy", "tags": "11101010101011101001100101010110001111101001011000011100110100110100000121111222111222112121221211121112111222122122121122212111121221212121222211111111111111111111", "positions_angstrom": [[7.221, 4.0, 11.851], [1.77, 9.068, 9.107], [8.953, 6.664, 14.216], [4.388, 4.452, 6.006], [2.98, 5.488, 12.54], [7.135, 4.186, 5.939], [0.073, 2.67, 11.859], [8.097, 5.47, 6.314], [7.155, 2.383, 11.937], [2.338, 1.19, 5.75], [6.456, 1.22, 9.745], [5.652, 2.505, 7.383], [5.446, 7.393, 9.604], [6.889, 6.662, 9.789], [9.415, 5.73, 13.018], [0.326, 8.301, 8.375], [3.686, 7.937, 12.414], [5.387, 7.601, 7.984], [7.51, 8.94, 6.917], [7.658, 10.473, 11.912], [2.473, 3.623, 14.047], [2.685, 3.723, 7.718], [7.8, 0.941, 7.508], [0.083, 1.918, 10.459], [9.202, 10.196, 5.362], [7.639, 1.201, 10.886], [0.176, 9.542, 5.693], [1.897, 5.114, 13.755], [9.549, 5.746, 5.614], [2.227, 10.412, 9.96], [9.53, 6.474, 11.613], [5.148, 8.707, 5.722], [6.307, 1.23, 8.155], [0.181, 9.492, 7.307], [3.086, 6.724, 11.464], [5.911, 4.647, 12.455], [9.933, 8.025, 9.665], [4.148, 6.565, 10.226], [7.316, 5.273, 9.058], [5.132, 10.328, 5.978], [8.478, 4.385, 12.897], [1.743, 5.409, 5.778], [5.978, 4.854, 8.22], [9.021, 1.555, 10.117], [0.517, 6.892, 7.585], [3.062, 1.297, 9.445], [8.122, 7.739, 15.168], [0.481, 6.482, 6.011], [0.49, 7.967, 5.225], [2.345, 2.781, 5.293], [3.814, 0.568, 5.433], [5.467, 8.742, 10.541], [1.575, 6.897, 10.911], [0.849, 0.488, 10.582], [2.765, 4.144, 6.148], [6.256, 7.944, 6.653], [7.657, 4.303, 10.306], [1.98, 6.063, 14.999], [8.501, 5.274, 7.89], [3.247, 10.052, 11.172], [6.557, 0.323, 5.315], [7.849, 10.387, 6.246], [4.503, 9.23, 11.756], [0.246, 8.763, 12.163], [1.267, 0.123, 5.121], [0.883, 2.725, 9.273], [5.297, 0.058, 7.604], [2.272, 2.344, 8.464], [1.971, 1.234, 7.334], [5.749, 4.013, 6.829], [7.004, 6.656, 6.034], [0.098, 7.607, 11.11], [10.08, 2.219, 23.444], [7.128, 0.518, 20.04], [1.886, 2.182, 18.068], [1.169, 5.686, 19.687], [9.504, 9.45, 19.075], [3.682, 3.968, 23.871], [2.239, 7.466, 22.349], [4.83, 5.716, 23.437], [3.719, 4.206, 18.145], [4.834, 4.105, 19.858], [7.052, 8.9, 18.139], [10.078, 5.718, 23.453], [6.08, 5.717, 21.852], [6.122, 0.466, 23.818], [0.704, 2.413, 19.672], [9.594, 1.845, 18.645], [8.93, 7.469, 23.879], [6.716, 0.296, 15.934], [8.933, 0.475, 23.879], [5.614, 2.068, 14.431], [8.931, 3.967, 23.874], [4.829, 9.214, 23.443], [0.835, 9.046, 19.696], [0.829, 9.212, 21.867], [4.474, 0.464, 20.162], [5.815, 2.236, 19.789], [5.08, 5.574, 17.796], [0.873, 3.97, 23.817], [7.674, 5.816, 18.258], [7.485, 7.42, 20.276], [1.924, 9.328, 18.073], [3.357, 9.215, 22.055], [0.076, 7.14, 18.702], [5.01, 7.518, 19.476], [6.912, 0.405, 13.854], [8.609, 2.22, 22.055], [0.873, 0.468, 23.817], [7.495, 7.468, 22.346], [6.643, 7.266, 15.505], [3.682, 7.466, 23.87], [10.08, 9.218, 23.454], [6.102, 5.779, 19.656], [8.608, 9.22, 22.068], [3.354, 5.717, 22.054], [10.05, 2.736, 13.81], [0.836, 2.217, 21.862], [1.696, 0.469, 20.121], [8.684, 1.346, 14.063], [0.828, 5.721, 21.865], [3.36, 2.215, 22.06], [6.123, 3.973, 23.818], [3.154, 0.44, 18.507], [3.682, 0.464, 23.874], [5.747, 9.36, 19.756], [2.162, 3.918, 20.18], [5.096, 9.966, 13.077], [2.194, 5.525, 17.966], [7.496, 0.47, 22.351], [2.008, 7.471, 20.304], [8.607, 5.72, 22.064], [6.122, 7.463, 23.813], [8.591, 7.618, 18.504], [7.493, 3.97, 22.345], [5.261, 1.594, 16.424], [4.828, 2.217, 23.45], [4.803, 9.914, 17.933], [6.082, 2.223, 21.867], [4.384, 2.147, 18.3], [0.872, 7.469, 23.827], [6.083, 9.213, 21.86], [2.244, 3.966, 22.345], [2.245, 0.466, 22.346], [4.107, 3.495, 16.213], [10.228, 4.267, 19.46], [1.424, 7.484, 16.54], [1.077, 9.024, 15.036], [7.314, 3.834, 20.14], [3.492, 8.115, 15.966], [1.83, 2.446, 15.851], [10.135, 9.966, 13.75], [0.9, 1.272, 14.219], [8.12, 9.163, 14.339], [8.124, 0.348, 17.953], [6.843, 2.254, 17.864], [3.415, 0.734, 16.101], [3.074, 9.578, 14.589], [5.247, 7.732, 17.07], [10.354, 3.381, 15.663], [9.098, 7.862, 16.491], [0.336, 4.961, 13.292], [8.516, 3.777, 18.255], [4.664, 3.999, 14.074]]}, "structure_after_r2SCAN": {"cell_angstrom": [10.5, 10.5, 29.0], "elements": "Si O O O O O O Si O Si O O Si O Si Si O O O O O O O Si O Si Si Si O Si O O Si O Si O O O Si Si O O O O O O Si Si O O O O O O Si Si O O O O O Si Si O O O O Si O Si O Si Hf O O Hf O O Hf Hf Hf O O Hf O O Hf O O O O O O Hf Hf O O Hf O O O O O O O O Hf O O Hf O O Hf Hf O O Hf O O O O O O Hf O Hf O O O Hf O O O Hf Hf Hf Hf O O O O O Hf Hf O O Dy O O O Dy Dy O O Gd O O Gd Dy O O O Dy Dy", "tags": "11101010101011101001100101010110001111101001011000011100110100110100000121111222111222112121221211121112111222122122121122212111121221212121222211111111111111111111", "positions_angstrom": [[7.307, 3.887, 11.796], [1.801, 9.025, 9.05], [9.253, 6.536, 14.181], [4.388, 4.452, 6.006], [3.006, 5.332, 12.367], [7.135, 4.186, 5.939], [-0.018, 2.465, 11.87], [8.097, 5.47, 6.314], [7.35, 2.271, 11.898], [2.338, 1.19, 5.75], [6.447, 1.236, 9.738], [5.652, 2.505, 7.383], [5.478, 7.317, 9.574], [6.92, 6.602, 9.798], [9.538, 5.568, 12.95], [0.326, 8.301, 8.375], [3.746, 7.82, 12.324], [5.387, 7.601, 7.984], [7.51, 8.94, 6.917], [7.697, 10.33, 11.724], [2.578, 3.355, 13.819], [2.685, 3.723, 7.718], [7.8, 0.941, 7.508], [0.083, 1.814, 10.418], [9.202, 10.196, 5.362], [7.705, 1.116, 10.782], [0.176, 9.542, 5.693], [1.982, 4.85, 13.571], [9.549, 5.746, 5.614], [2.265, 10.367, 9.902], [9.636, 6.331, 11.553], [5.148, 8.707, 5.722], [6.307, 1.23, 8.155], [0.181, 9.492, 7.307], [3.12, 6.621, 11.367], [5.943, 4.494, 12.313], [9.943, 8.014, 9.666], [4.185, 6.465, 10.142], [7.339, 5.222, 9.058], [5.132, 10.328, 5.978], [8.496, 4.315, 12.884], [1.743, 5.409, 5.778], [5.978, 4.854, 8.22], [9.059, 1.451, 9.965], [0.517, 6.892, 7.585], [3.081, 1.283, 9.423], [8.3, 7.627, 14.995], [0.481, 6.482, 6.011], [0.49, 7.967, 5.225], [2.345, 2.781, 5.293], [3.814, 0.568, 5.433], [5.497, 8.676, 10.466], [1.62, 6.85, 10.818], [0.884, 0.412, 10.53], [2.765, 4.144, 6.148], [6.256, 7.944, 6.653], [7.738, 4.215, 10.254], [2.075, 5.723, 14.864], [8.501, 5.274, 7.89], [3.285, 9.974, 11.096], [6.557, 0.323, 5.315], [7.849, 10.387, 6.246], [4.526, 9.139, 11.664], [0.298, 8.671, 12.134], [1.267, 0.123, 5.121], [0.898, 2.703, 9.302], [5.297, 0.058, 7.604], [2.272, 2.344, 8.464], [1.971, 1.234, 7.334], [5.749, 4.013, 6.829], [7.004, 6.656, 6.034], [0.14, 7.528, 11.072], [10.52, 1.852, 23.162], [7.495, 0.156, 19.739], [2.298, 1.993, 17.912], [1.478, 5.366, 19.428], [9.814, 9.073, 18.923], [4.122, 3.601, 23.589], [2.679, 7.1, 22.067], [5.27, 5.35, 23.155], [3.985, 3.797, 18.117], [5.226, 3.695, 19.728], [7.307, 8.544, 17.975], [10.518, 5.352, 23.171], [6.52, 5.35, 21.57], [6.562, 0.099, 23.537], [1.038, 2.083, 19.447], [10.014, 1.456, 18.354], [9.37, 7.103, 23.598], [6.598, -0.103, 15.644], [9.373, 0.108, 23.597], [5.874, 1.989, 14.234], [9.371, 3.6, 23.593], [5.269, 8.847, 23.161], [1.175, 8.725, 19.44], [1.269, 8.845, 21.586], [4.86, 0.17, 19.921], [6.293, 1.914, 19.53], [5.436, 5.087, 17.666], [1.313, 3.603, 23.536], [8.087, 5.458, 17.903], [7.999, 6.946, 20.019], [2.155, 9.1, 17.791], [3.797, 8.848, 21.773], [0.4, 6.793, 18.384], [5.494, 7.061, 19.379], [7.057, 0.197, 13.651], [9.049, 1.853, 21.774], [1.313, 0.102, 23.536], [7.935, 7.102, 22.064], [6.885, 7.004, 15.34], [4.122, 7.1, 23.588], [10.52, 8.851, 23.173], [6.569, 5.306, 19.415], [9.048, 8.854, 21.786], [3.794, 5.35, 21.772], [10.115, 2.514, 13.827], [1.276, 1.851, 21.58], [2.074, 0.129, 19.867], [8.791, 1.117, 14.107], [1.268, 5.355, 21.584], [3.8, 1.849, 21.779], [6.563, 3.607, 23.536], [3.526, 0.112, 18.294], [4.122, 0.098, 23.592], [6.033, 9.001, 19.541], [2.546, 3.619, 19.922], [5.186, 9.85, 12.957], [2.574, 5.216, 17.78], [7.936, 0.103, 22.069], [2.343, 7.137, 20.016], [9.047, 5.353, 21.783], [6.562, 7.096, 23.532], [8.906, 7.282, 18.263], [7.933, 3.603, 22.064], [5.579, 1.495, 16.182], [5.268, 1.85, 23.168], [4.881, 9.249, 17.862], [6.522, 1.856, 21.585], [4.817, 1.806, 18.086], [1.312, 7.102, 23.545], [6.523, 8.846, 21.579], [2.684, 3.6, 22.063], [2.685, 0.099, 22.065], [4.227, 3.248, 16.047], [10.607, 3.898, 19.122], [1.741, 7.174, 16.394], [1.489, 8.782, 14.912], [7.738, 3.467, 19.847], [3.803, 7.592, 15.848], [2.088, 2.252, 15.748], [10.392, 9.71, 13.867], [0.97, 1.132, 14.229], [8.232, 8.972, 14.055], [8.5, -0.065, 17.676], [7.257, 1.932, 17.496], [3.712, 0.543, 16.043], [3.554, 9.267, 14.651], [5.53, 7.226, 17.004], [10.389, 3.175, 15.734], [9.278, 8.027, 16.274], [0.401, 4.69, 13.192], [9.044, 3.422, 17.69], [4.748, 3.814, 13.931]]}, "notes_on_the_results": {"known_limit": "Where our DFT code holds a lanthanide's 4f shell in the core, it uses pslibrary's PAW files with an added f projector. That projector was set by agreement with VASP, so a repeat in VASP isn't wholly independent. "}, "run_times": ["melt and quench of 2 cells with the learned potential PET-MAD, 64 runs (164 atoms): 3,601 to 6,739 s each on 4 vCPUs (AMD EPYC).", "r²SCAN relaxation in VASP, 128 runs (164 atoms): 1,107 to 6,938 s each on 16 vCPUs (AMD EPYC, Intel Xeon).", "HSE06 single point in VASP, 4 runs (164 atoms): 1,391 to 2,169 s each on 16 vCPUs (AMD EPYC, Intel Xeon)."]}